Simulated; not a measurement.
{"formula": "Y2Ni2Al", "space_group": "C2/c", "property": "optical response and colour of a metal", "method": {"name": "r²SCAN", "program": "dft", "known_error": "In our tests on 21 metals, its reflectance near 633 nm missed the measured one by 4 percentage points in the median, but by 19 to 28 in copper, TiN and AuAl₂, and in an earlier test by 38 in VN."}, "notes": ["The spectrum is that of independent particles, without local fields or spin–orbit coupling. The free electrons' damping isn't calculated, but taken as 0.1 eV. The transitions between bands are smeared by 0.1 eV, and their lifetimes, which would smooth peaks and dips, are left out.", "A reflectance is a flat surface's at normal incidence, and the colour is that of its mirror reflection in daylight. They and ε are means over polarisations. The film is free-standing and has that mean ε, and the sunlight is AM1.5G. The sphere is far smaller than the wavelength, and a value for a range is a mean over photon energy.", "The lowest plasmon is taken as the first energy at which ε₁ rises through zero with an ε₂ under 2, or under 5 if that zero is sharp. The strongest peak of energy loss can lie far higher. Over 8 eV ε₁ often grazes zero, so the plasmon can be many eV wide, and another zero could have counted. Its energy hasn't been tested against measurement."], "structure": {"cell": {"a": 9.321, "b": 5.385, "c": 7.684, "beta": 103.99}, "sites": [["Y", "8f", 0.1484, 0.1488, 0.148], ["Ni", "8f", 0.1351, 0.361, 0.5014], ["Al", "4e", 0, 0.6388, 0.25]], "relaxed_in": "r²SCAN", "starting_structure": "a calculated one from the Alexandria database"}, "values": {"unscreened_plasma_energy_of_free_electrons_eV": 2.91, "least_unscreened_plasma_energy_over_polarisations_eV": 2.5, "polarisation_of_plasmon_and_onset": "in the direction in which the crystal conducts best", "lowest_plasmon_eV": 13.86, "interband_onset_eV": null, "reflectance_percent": {"450 nm": 54, "550 nm": 54, "633 nm": 58, "650 nm": 59}, "permittivity_at_633_nm": {"ε1": -5.2, "ε2": 18}, "interband_ε2": {"0.5 eV": 77, "0.75 eV": 57, "1 eV": 42, "1.25 eV": 31, "1.5 eV": 25, "2 eV": 17, "3 eV": 11, "5 eV": 5.6}, "plasmonic_quality_−ε1/ε2_at_633_nm": 0.29, "colour_CIELAB": {"L*": 79, "a*": 2, "b*": 2, "C*": 3}, "sunlight_absorbed_by_an_opaque_piece_percent": 39, "daylight_through_a_10_nm_film_percent": 28, "width_of_hyperbolic_range_eV": 0.0, "absorption_of_a_small_sphere_in_water_um2_per_um3": {"400 to 700 nm": 19, "700 to 1350 nm": 5.0}, "mean_interband_ε2_from_800_to_2500_nm": 44}, "ground_state": {"method": "r²SCAN", "program": "dft", "energy_above_hull_meV_per_atom": 0, "magnetic_order": "none"}, "notes_on_the_results": {"notes": ["The free electrons' plasma energy is 2.91 eV (3.3 at 6° from c, 2.9 along b and 2.5 nearly perpendicular to the bc plane). The plasmon is given for light polarised in the direction in which the crystal conducts best. With the transitions between bands, the lowest plasmon lies at 13.86 eV, where that polarisation's ε₁ rises through zero and ε₂, with the free electrons' part, is 0.54.", "For light polarised in the direction in which the crystal conducts best, the ε₂ of the transitions between bands is already over 1 at 0.3 eV, the lowest energy that is looked at, so no onset is given. A clear window, in which it stays under 1 just above the plasmon, is looked for only where the plasmon lies under 5 eV.", "At 633 nm, depending on the polarisation, the reflectance runs from 55 to 61%, a contrast of 6 points.", "The absorption of a small sphere of it in water has no strong, clear peak between 0.5 and 5 eV, but rises to 80 μm² per μm³ by 5 eV. The sphere's plasmon needs ε₁ near −3.5 and a small ε₂.", "From 0.40 eV to 1.22 eV, ε₁ is negative for one polarisation and positive for another. But to count as hyperbolic it has to be larger in size than ε₂ in both, and no such range is 0.05 eV wide. Within that stretch it comes nearest at 0.84 eV, where ε is −38 + 59i along c and 9.1 + 48i perpendicular to the bc plane."]}, "run_times": {"this_property": ["r²SCAN single point with independent-particle optics (10 atoms, 320 k-points, 80-point k-mesh for the optics, 158 bands, k·p interpolation between the k-points): 2.0 min on 4 vCPUs (AMD EPYC)."]}}